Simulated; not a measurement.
{"formula": "BaBeF4", "space_group": "Pnma", "property": "orbital make-up of the electronic states", "method": {"name": "r²SCAN, with Löwdin's projections of the states", "program": "our DFT code", "known_error": "In our tests on 61 crystals, our DFT code and VASP agreed within 0.05 eV on a centre and 1 point on a share nine times in ten, but another choice of orbitals often changes a share by 10 to 60% of itself, and typically moves a centre by 0.1 eV, or by 0.3 for an early metal's d and 0.7 for a metal's p."}, "notes": ["Our DFT code projects the states on free atoms' orbitals, made orthogonal by Löwdin's method, and our own script averages over energy, so counts and shares are approximate.", "A shell's centre is the mean energy of the middle 80% of its filled states, over all its element's atoms, and its marks are the means around their 10% and 90% points. Its count includes its share of the bonds, so a formally empty shell has one too.", "What a shell has below the lowest energy that is counted, as in the 2s bands of N, O and F, is left out, so its count can be short.", "Energies are from the valence-band top, and states are counted down to −12 eV, or −17 for Ba 5p. A shell may have gaps between its marks, so its centre is a mean and needn't be a level. Weight in a distant band can pull a mark far out, and the centre too.", "The shares of the highest filled and the lowest empty state are means over any states that are degenerate with them. Those within 0.3 eV can differ, since a flatter band nearby can outweigh that state.", "The empty d shell of Ba is projected on for the shares, and not for the counts.", "The d shell of Ba is wide enough to take in part of the neighbours' states, so its weight in the filled states can be too high.", "These states are calculated without spin–orbit coupling, which would split Ba 5p.", "The remaining notes are on the crystal's structure and ground state.", "The gap of a halide in r²SCAN is typically 25 to 35% too narrow, by our tests."], "caution": "Some of these results are doubtful; see the notes after them.", "values": {"filled_shells": {"Ba 5p": {"electrons_per_atom": 5.9, "centre_eV": -8.1, "lower_mark_eV": -8.2, "upper_mark_eV": -6.8}, "F 2p": {"electrons_per_atom": 5.7, "centre_eV": -1.27, "lower_mark_eV": -2.9, "upper_mark_eV": -0.2}}, "shares_within_0.3_eV_of_the_valence_band_top_percent": {"F 2p": 98, "Ba 5d": 1, "the rest": 1}, "shares_within_0.3_eV_of_the_conduction_band_bottom_percent": {"Ba 5d": 8, "F 2p": 1, "the rest": 91}, "shares_of_the_highest_filled_state_percent": {"F 2p": 99}, "shares_of_the_lowest_empty_state_percent": {"Ba 5d": 5, "the rest": 94}}, "structure": {"cell": {"a": 8.874, "b": 5.261, "c": 7.042}, "sites": [["Ba", "4c", 0.1874, 0.25, 0.1544], ["Be", "4c", 0.0539, 0.25, 0.6937], ["F", "4c", 0.1738, 0.25, 0.5361], ["F", "4c", 0.389, 0.25, 0.8715], ["F", "8d", 0.08, 0.0121, 0.8211]], "relaxed_in": "r²SCAN", "starting_structure": "a measured one from the Crystallography Open Database"}, "ground_state": {"method": "r²SCAN", "program": "our DFT code", "energy_above_hull_meV_per_atom": 0, "magnetic_order": "none"}, "notes_on_the_results": {"notes": ["The highest energy at which Ba 5p holds most of the states is −7.88 eV, and the next band begins 4.45 eV above that.", "The rest of the states lies in shells that aren't named, such as most elements' outer s, or in no orbital, as between the atoms. At the conduction-band bottom it is so large that the named shells are a poor description. Most metals' empty p shells aren't projected on, so their neighbours' counts and shares take in part of that weight."]}, "run_times": {"this_property": ["Our DFT code, r²SCAN single point with density of states, 2 runs (24 atoms, 60 k-points, 616-point k-mesh for the density of states): 28 to 33 s each on 16 vCPUs (AMD EPYC).", "Of these, the runs added for the analysis of the shells (methods run: r²SCAN) used 7.5 vCPU-minutes.", "Of these, the runs added for the analysis of the band edges (methods run: r²SCAN) used 8.8 vCPU-minutes.", "A calculation may also rest on runs that weren't added for it."]}}